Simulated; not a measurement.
{"formula": "InSnAsSe", "space_group": "P3m1", "property": "piezoelectric response", "method": {"name": "r²SCAN+rVV10, from the Berry phases and stresses of strained cells, the Born charges and the vibrations at Γ, at 0 K, with the response to a field in r²SCAN", "program": "dft", "known_error": "In our tests of r²SCAN on three crystals like wurtzite, d₃₃ was 2 to 20% from the measured one, and a soft crystal's coefficients, or those whose electrons' and atoms' parts largely cancel, can be much further off."}, "notes": ["The coefficients are the independent ones of one domain, in Voigt's notation, with x along a and y in the plane of a and b. e is for a held strain, and d for a free crystal. Both change sign in the inverted crystal.", "The values leave out spin–orbit coupling."], "caution": "Some of these results are doubtful; see the notes after them.", "structure": {"cell": {"a": 4.059, "c": 8.163}, "sites": [["In", "1a", 0, 0, 0], ["Sn", "1a", 0, 0, 0.3441], ["As", "1b", "1/3", "2/3", 0.4923], ["Se", "1c", "2/3", "1/3", 0.8485]], "relaxed_in": "r²SCAN+rVV10", "starting_structure": "a calculated one from the Alexandria database"}, "values": {"largest_longitudinal_e_C_per_m2": 0.09, "largest_longitudinal_d_pC_per_N": 6.8, "largest_shear_d_pC_per_N": 7.5, "size_of_hydrostatic_d_pC_per_N": 1.6, "largest_longitudinal_g_mV_m_per_N": 61.3, "largest_thickness_coupling_k2_percent": 0.3, "largest_shear_thickness_coupling_k2_percent": 0.7, "largest_clamped_film_e31f_C_per_m2": 0.23, "largest_harvesting_figure_GPa": 0.49, "e_C_per_m2": {"e15": 0.0, "e22": 0.05, "e31": 0.17, "e33": -0.09}, "d_pC_per_N": {"d15": -1.2, "d22": 0.9, "d31": 2.6, "d33": -6.8}, "elastic_constants_GPa": {"C11": 86.8, "C12": 23.3, "C13": 17.5, "C33": 27.3, "C44": 14.3, "C14": -8.7}}, "ground_state": {"method": "r²SCAN+rVV10", "program": "dft", "energy_above_hull_meV_per_atom": 67, "magnetic_order": "none"}, "notes_on_the_results": {"notes": ["The longitudinal e is largest in size along c, at −0.09 C/m². Of that, 0.00 comes from the electrons with the atoms held, and −0.09 from the atoms' shifts, to which the vibration at 112 cm⁻¹ (39% Se, 28% As, 20% Sn and 13% In, by kinetic energy) gives −0.17.", "A plate's most nearly longitudinal thickness vibration has a coupling k² of up to 0.3%, with the plate's normal along c. Along it, the static permittivity with the cell held is 12.4, and the stiffness against stretching is 27 GPa. A shear thickness vibration's k² is up to 0.7%, with the normal along (x, y, z) = (0.00, 0.50, 0.86). Its motion is along (x, y, z) = (0.00, −0.52, 0.85), with an e of 0.10 C/m² in size and a stiffness at zero field of 14.1 GPa. The static permittivity along that normal is 12.7.", "In a film that its substrate holds in the plane, the transverse coefficient e₃₁,f, which is the charge on its faces for a stretch in the plane, is up to 0.23 C/m² in size, with the film's normal along (x, y, z) = (0.00, 0.11, 0.99). With that normal, e₃₁,f is +0.23 C/m² for a stretch along (x, y, z) = (1.00, 0.00, 0.00), against +0.21 for one across that. Of the +0.23, +0.29 comes from the electrons with the atoms held, and −0.06 from the atoms' shifts, to which the vibration at 195 cm⁻¹ (41% In, 36% Se and 19% As, by kinetic energy) gives −0.16. The harvesting figure e₃₁,f²/ε is up to 0.49 GPa, with the normal along (x, y, z) = (0.00, 0.11, 0.99), where the film's relative permittivity is 12.4.", "In size, the largest longitudinal d is 6.8 pC/N, along c. The largest voltage coefficient g of a plate with electrodes on its faces, which is d over the free crystal's permittivity, both along its normal, is 61.3 mV m/N, along c. The largest shear coefficient of any cut is 7.5 pC/N in size, with the field along (x, y, z) = (0.00, 0.62, 0.79), and the shear in a plane that contains the field. The hydrostatic coefficient, which is the polarisation that an equal pressure on all sides gives, is 1.6 pC/N in size. For a field along the polar axis, in whichever sense gives the larger result, the least of the three principal strain coefficients is −2.6 pC/N.", "A run warned that its k-mesh is coarse for the Berry phase, since the states at two neighbouring points overlap by only 0.74. So e and the figures that follow from it may be off, by an amount that we haven't tested.", "The remaining notes are on the crystal's structure and ground state.", "In r²SCAN+rVV10, a gap as narrow as this crystal's is often half the real one, or less."]}, "run_times": {"this_property": ["r²SCAN+rVV10 finite-difference Γ-point phonons with their ground state (4 atoms, 405 k-points): 38 s on 16 vCPUs (Intel Xeon).", "r²SCAN DFPT permittivity and Born charges with their ground state (4 atoms, 405 k-points, 567-point k-mesh for the density and further k-points of its own for the field's response): 77 s on 16 vCPUs (Intel Xeon).", "r²SCAN+rVV10 single point with Berry-phase polarisation, 5 runs (4 atoms, 726 k-points): 17 to 53 s each on 4 vCPUs (Intel Xeon), summing to 2.7 min.", "Together these used 42 vCPU-minutes."]}}